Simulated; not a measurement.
{"formula": "Ti6RhPt5", "space_group": "C2/m", "property": "plasma frequency and Fermi velocity", "method": {"name": "r²SCAN", "program": "The DFT code and BoltzTraP2 26.3.1", "known_error": "In our tests on 28 metals, its plasma frequencies missed the measured ones by 13% in the median and were mostly too high, most of all in the magnets Fe and FeSn, at 1.7 and 2.6 times the measured."}, "notes": ["The sums over the Fermi surface are at 300 K, without spin–orbit coupling. The plasma frequency is Drude's, unscreened. All electrons are taken to have one mean free path λ, which isn't calculated. Correlations that make electrons heavier are left out.", "These are the figures of the magnetic order that is given, and can change much with that order.", "The remaining notes are on the crystal's structure and ground state.", "r²SCAN can give a metal moments that are too large, or that the real one lacks, and can choose the wrong order."], "caution": "Some of these results are doubtful; see the notes after them.", "values": {"plasma_frequency_eV": 4.54, "rms_fermi_velocity_1e5_m_per_s": 4.47, "resistivity_times_mean_free_path_1e-16_ohm_m2": 11.5, "lowest_plasma_frequency_eV": 4.34, "highest_plasma_frequency_eV": 4.67, "resistivity_times_mean_free_path_along_best_axis_1e-16_ohm_m2": 10.9, "resistivity_times_mean_free_path_along_worst_axis_1e-16_ohm_m2": 12.3}, "structure": {"cell": {"a": 13.646, "b": 5.656, "c": 4.751, "beta": 92.58}, "sites": [["Ti", "4g", 0, 0.248, 0], ["Ti", "8j", 0.1655, 0.2489, 0.6627], ["Rh", "2c", 0, 0, 0.5], ["Pt", "2d", 0, 0.5, 0.5], ["Pt", "4i", 0.1666, 0, 0.1644], ["Pt", "4i", 0.3338, 0, 0.8347]], "relaxed_in": "r²SCAN", "starting_structure": "a calculated one from the Alexandria database"}, "ground_state": {"method": "r²SCAN", "program": "dft", "energy_above_hull_meV_per_atom": 18, "magnetic_order": "antiferromagnetic"}, "notes_on_the_results": {"notes": ["The plasma frequency is 4.67 eV along b, 4.62 at 22° from the normal to the ab plane and 4.34 at 4° from [10−1], with a root mean square of 4.54. On their own k-mesh, these sums have 0.60 states per eV and atom at the Fermi level.", "The resistivity times λ is 10.9 × 10⁻¹⁶ Ω m² along b, 11.4 at 24° from the normal to the ab plane and 12.3 at 5° from [10−1], with a harmonic mean of 11.5.", "These figures aren't quite converged: between the two densest k-meshes that were used, the lowest, the middle and the highest plasma frequency differ by 0.16, 0.18 and 0.10 eV, and their root mean square by 3%.", "A check of the slopes at some points suggests that the interpolation makes the plasma frequency about 4% too low."]}, "run_times": {"this_property": ["r²SCAN single point with band energies, 63 runs (24 atoms, 288 k-points, spin-polarised): from 78 s (bands at 160 k-points) to 9.2 min (bands at 299 k-points) on 16 vCPUs, summing to 3.8 h.", "BoltzTraP2, band interpolation and Boltzmann transport, 4 runs (24 atoms, 32 bands): from 6 s (59 irreducible k-points) to 20 s (1,214 irreducible k-points) on 4 vCPUs (AMD EPYC), summing to 43 s.", "BoltzTraP2, band interpolation and Boltzmann transport, 2 runs (24 atoms, 32 bands): 40 s (3,588 irreducible k-points) and 5.2 min (10,226 irreducible k-points) on 32 vCPUs.", "Together these used 64 vCPU-hours."]}}